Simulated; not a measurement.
{"formula": "In7Te10", "space_group": "R32", "property": "Pockels effect", "method": {"name": "r²SCAN perturbation theory for χ⁽²⁾, the Raman tensors and the Born charges, and r²SCAN+rVV10 finite displacements for the vibrations at Γ, in a clamped cell at 0 K and at low optical frequency", "program": "The DFT code, with our own scripts for combining those by Veithen, Gonze and Ghosez's formula", "known_error": "In our tests on three crystals whose gaps in r²SCAN are under 1.5 eV, CdSe's r was 0.9 times the measured one, GaAs's 1.4 times, and CuCl's had the wrong sign."}, "notes": ["r is in Voigt's notation, with x along a and z along c. Symmetry gives the entries that aren't listed, and all change sign in the inverted crystal.", "Each largest value is over all polarisations of the light and directions of the field. The field's sense, which isn't given, is the one that makes r positive, and its parts' signs follow that.", "A field E changes the refractive index n by −n³rE/2.", "The values leave out spin–orbit coupling.", "The remaining notes are on the crystal's structure and ground state.", "The gap in r²SCAN+rVV10 is typically 20 to 30% too narrow, by our tests.", "With spin–orbit coupling a gap in r²SCAN+rVV10 is usually too narrow, so it needn't be nearer the real one than the gap without."], "caution": "The crystal's structure or ground state is in some doubt; see the notes after the results.", "values": {"largest_r_pm_per_V": 2.45, "largest_n3r_pm_per_V": 58.5, "largest_n3r_over_the_permittivity_along_the_field_pm_per_V": 5.23, "of_the_largest_r": {"light_polarised": "at θ = 68° from z and φ = 30° from x", "field": "along b", "electrons_part_pm_per_V": 1.43, "ions_part_pm_per_V": 1.02, "clamped_permittivity_along_the_field": 11.2, "vibrations_that_give_most": [{"frequency_cm-1": 40, "part_pm_per_V": 0.69, "kinetic_energy": "69% on Te and 31% on In"}, {"frequency_cm-1": 27, "part_pm_per_V": 0.25, "kinetic_energy": "78% on Te and 22% on In"}]}, "r_pm_per_V": {"r11": -2.05, "r41": -0.98}, "electrons_parts_pm_per_V": {"r11": -1.66, "r41": 0.0}, "ions_parts_pm_per_V": {"r11": -0.39, "r41": -0.98}, "refractive_indices_for_light_polarised": {"across c": 2.865, "along c": 2.976}}, "structure": {"cell": {"a": 14.998, "c": 19.016}, "sites": [["In", "6c", 0, 0, 0.073], ["In", "18f", -0.001, 0.5789, 0.2512], ["In", "18f", 0.0833, 0.8884, 0.2699], ["Te", "6c", 0, 0, 0.3362], ["Te", "9d", 0.402, 0, 0], ["Te", "9e", 0.8366, 0, 0.5], ["Te", "18f", 0.0297, 0.5642, 0.398], ["Te", "18f", 0.0444, 0.1933, 0.1299]], "relaxed_in": "r²SCAN+rVV10", "starting_structure": "a measured one from the Crystallography Open Database"}, "ground_state": {"method": "r²SCAN+rVV10", "program": "dft", "energy_above_hull_meV_per_atom": 0, "magnetic_order": "none"}, "notes_on_the_results": {"notes": ["The electrons' response keeps r²SCAN's own gap, which is about 1.4 eV on its k-mesh, though a mesh can miss the band edges. The cell is clamped, as above its acoustic resonances, so the part that a piezoelectric strain adds is left out.", "The product n³r is largest for about the same light and field as r.", "The ratio of n³r to the clamped permittivity along the field is largest for about the same light and field as r.", "The remaining notes are on the crystal's structure and ground state.", "The ground state's band edges weren't searched for again with spin–orbit coupling, so its gap with that may be too wide."]}, "run_times": {"this_property": ["r²SCAN DFPT Raman tensors and χ⁽²⁾ with their ground state (34 atoms, 3×3×3 k-mesh, 4×4×4 k-mesh for the density and further k-points of its own for the field's response): 24 min on 16 vCPUs (AMD EPYC).", "r²SCAN+rVV10 finite-difference Γ-point phonons with their ground state (34 atoms, 3×3×3 k-mesh): 16 min on 16 vCPUs (AMD EPYC).", "r²SCAN DFPT permittivity and Born charges with their ground state (34 atoms, 3×3×3 k-mesh, further k-points of its own for the field's response): 5.3 min on 16 vCPUs (AMD EPYC).", "Together these used 12 vCPU-hours."]}}